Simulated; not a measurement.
{"formula": "Ca3IrO6", "space_group": "P2_1/c", "property": "surface energy and band edges", "of": {"face": "(1 0 -1)", "termination": "O, with O at 0.63 Å beneath it as cut"}, "method": {"name": "r²SCAN on a slab, with HSE06 for the band edges that are marked so", "program": "dft", "known_error": "Magnets with a gap are untested, and on ten faces of other crystals ionisation energies were on average 0.8 eV too low in r²SCAN and 0.4 eV off in HSE06, and up to 1.7 and 1.1 too low."}, "notes": ["The slab was started in the crystal's magnetic order, and no other was tried at the face.", "The band edges are the crystal's own, and leave out the face's states in the gap.", "The moments are sizes, for each element's outermost atoms, however deep those lie. Each is within a sphere whose radius is about 0.4 of its atom's shortest bond, so a change in that bond at the face changes the value by that alone.", "The cut isn't flat, but goes round some atoms.", "The cut breaks 25.9 Ca–O (2.26 to 2.79 Å) bonds per nm², for the two new faces together.", "The slab's atoms weren't shaken in DFT, so any distortion that orders the orbitals at the face may have been missed. In our tests with a U on six faces whose ions have a choice of orbitals, shaking lowered two surface energies, by 12 and 23%.", "The slab is bare and stoichiometric. A learned potential (PET-OMat) chose its cut and starting positions, from which r²SCAN relaxed it, with its middle held. A reconstruction may have been missed.", "The values leave out spin–orbit coupling.", "The remaining notes are on the crystal's structure and ground state.", "The magnetic orders were compared without spin–orbit coupling, which is strong on Ir, and can change which is lowest.", "r²SCAN can choose the wrong magnetic order, or give one to a crystal that really has none."], "caution": "Some of these results are doubtful; see the notes after them.", "values": {"surface_energy_J_per_m2": 1.3, "ionisation_energy_eV": 5.77, "electron_affinity_eV": 5.11, "ionisation_energy_hse06_eV": 6.77, "electron_affinity_hse06_eV": 4.94, "gap_at_face_eV": 0.18, "filled_surface_states_above_valence_top_eV": 0.48, "tensile_surface_stress_averaged_over_directions_N_per_m": -0.5, "outer_atoms_move_out_from_slab_middle_A": {"O": -0.1}, "moment_within_spheres_of_topmost_atoms_μB": {"Ir": 0.99}, "their_moment_within_spheres_in_the_crystal_μB": {"Ir": 1.17}}, "structure": {"cell": {"a": 5.518, "b": 5.807, "c": 9.688, "beta": 124.67}, "sites": [["Ca", "2a", 0, 0, 0], ["Ca", "4e", 0.2636, 0.0617, 0.7456], ["Ir", "2d", 0.5, 0, 0.5], ["O", "4e", 0.1586, 0.0515, 0.2738], ["O", "4e", 0.2679, 0.6779, 0.0519], ["O", "4e", 0.4003, 0.2235, 0.0694]], "relaxed_in": "r²SCAN", "starting_structure": "a calculated one from the Open Quantum Materials Database", "slab": {"atoms": 120, "thickness_A": 16.6, "surface_cell": {"a": 7.97, "b": 11.61, "gamma": 90.0}}}, "ground_state": {"method": "r²SCAN", "program": "dft", "energy_above_hull_meV_per_atom": 0, "magnetic_order": "antiferromagnetic"}, "notes_on_the_results": {"notes": ["The surface stress isn't converged with thickness: a thinner slab gives -0.2 N/m.", "The remaining notes are on the crystal's structure and ground state.", "Without a U, the gap in r²SCAN of a compound with moments on an open d shell can be several times too narrow."]}, "run_times": {"this_property": ["The learned potential PET-OMat, first guess at the structure, which DFT may not use (40 atoms): 12 s on 4 vCPUs (AMD EPYC).", "The learned potential PET-OMat, screening and relaxations of candidate slabs, 5 runs: from 2.0 min (at most 96 atoms, 1 face) to 14 min (at most 200 atoms, 8 faces) on 16 vCPUs, summing to 29 min.", "r²SCAN relaxation in a fixed cell, 7 runs (spin-polarised, cell with vacuum): from 76 s (80 atoms, 6 k-points, 6 steps) to 2.9 min (120 atoms, 6 k-points, 6 steps) on 16 vCPUs (AMD EPYC), summing to 15 min.", "r²SCAN single point, 16 runs (spin-polarised): from 21 s (40 atoms, 80 k-points) to 8.6 min (120 atoms, 16 k-points, cell with vacuum) on 16 vCPUs, summing to 45 min.", "r²SCAN single point (120 atoms, 49 k-points, spin-polarised, cell with vacuum): 53 min on 32 vCPUs (AMD EPYC).", "r²SCAN single point with band energies, 5 runs (spin-polarised): from 10 s (40 atoms, 16 k-points, bands at 1 k-point) to 12 min (120 atoms, 16 k-points, bands at 20 k-points, cell with vacuum) on 16 vCPUs, summing to 23 min.", "HSE06 single point (40 atoms, 16 k-points, spin-polarised): 44 s on 32 vCPUs (AMD EPYC).", "HSE06 single point, 3 runs (80 atoms, spin-polarised, cell with vacuum): from 2.5 min (4 k-points) to 8.4 min (6 k-points) on 16 vCPUs (AMD EPYC), summing to 19 min.", "Together these used 64 vCPU-hours.", "These runs were for 5 cuts of its faces together."]}}